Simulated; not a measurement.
{"formula": "Sr2TaVO6", "space_group": "I4/m", "property": "orbital make-up of the electronic states", "method": {"name": "r²SCAN+U (U = 1 eV on V), with Löwdin's projections of the states", "program": "our DFT code", "known_error": "In our tests on eleven compounds of Cr to Ni, VASP's U, which acts on other orbitals than our DFT code's, gave the d states 1 to 9 points more of the valence edge, in one made the lowest empty state another band's, and moved the d states' centre up by up to 0.4 eV and the anion's p down by up to 0.6 in the five where those were compared, while another choice of orbitals often changes a share by 10 to 60% of itself."}, "notes": ["Our DFT code projects the states on free atoms' orbitals, made orthogonal by Löwdin's method, and our own script averages over energy, so counts and shares are approximate.", "A shell's centre is the mean energy of the middle 80% of its filled states, over all its element's atoms, and its marks are the means around their 10% and 90% points. Its count includes its share of the bonds, so a formally empty shell has one too.", "What a shell has below the lowest energy that is counted, as in the 2s bands of N, O and F, is left out, so its count can be short.", "Energies are from the valence-band top, and states are counted down to −12 eV. A shell may have gaps between its marks, so its centre is a mean and needn't be a level. Weight in a distant band can pull a mark far out, and the centre too.", "The U lowers the filled states of the shell that it acts on and raises the empty ones, so these figures depend on its size.", "The shares of the highest filled and the lowest empty state are means over any states that are degenerate with them. Those within 0.3 eV can differ, since a flatter band nearby can outweigh that state.", "The rest of the states lies in shells that aren't named, such as most elements' outer s, or in no orbital, as between the atoms. Most metals' empty p shells aren't projected on, so their neighbours' counts and shares take in part of that weight.", "The empty d shell of Sr is projected on for the shares, and not for the counts.", "The d shell of Sr is wide enough to take in part of the neighbours' states, so its weight in the filled states can be too high.", "These states are calculated without spin–orbit coupling, which would split Ta 5d.", "The remaining notes are on the crystal's structure and ground state.", "In our tests on oxides, the gap in r²SCAN with a U missed measured ones by 0.5 eV on average, and was about as often too wide as too narrow.", "r²SCAN+U can choose the wrong magnetic order, or give one to a crystal that really has none.", "With a U, an order of the d orbitals can distort a crystal far more than it really does."], "caution": "The crystal's structure or ground state is in some doubt; see the notes after the results.", "structure": {"cell": {"a": 5.548, "c": 8.092}, "sites": [["Sr", "4d", 0, 0.5, 0.25], ["Ta", "2a", 0, 0, 0], ["V", "2b", 0, 0, 0.5], ["O", "4e", 0, 0, 0.2447], ["O", "8h", 0.2141, 0.286, 0]], "relaxed_in": "r²SCAN+U (U = 1 eV on V)", "starting_structure": "a calculated one from the Open Quantum Materials Database"}, "values": {"filled_shells": {"Ta 5d": {"electrons_per_atom": 2.4, "centre_eV": -5.42, "lower_mark_eV": -6.3, "upper_mark_eV": -3.6}, "V 3d": {"electrons_per_atom": 3.1, "centre_eV": -2.41, "lower_mark_eV": -5.8, "upper_mark_eV": -0.1}, "O 2p": {"electrons_per_atom": 5.1, "centre_eV": -3.96, "lower_mark_eV": -6.0, "upper_mark_eV": -2.3}}, "shares_within_0.3_eV_of_the_valence_band_top_percent": {"V 3d": 73, "O 2p": 21, "Ta 5d": 4, "Sr 4d": 2, "the rest": 1}, "shares_within_0.3_eV_of_the_conduction_band_bottom_percent": {"V 3d": 73, "Ta 5d": 21, "O 2p": 4, "Sr 4d": 2}, "shares_of_the_highest_filled_state_percent": {"V 3d": 75, "O 2p": 21, "Sr 4d": 3, "the rest": 1}, "shares_of_the_lowest_empty_state_percent": {"V 3d": 73, "Ta 5d": 25, "Sr 4d": 2}}, "ground_state": {"method": "r²SCAN+U", "program": "our DFT code", "energy_above_hull_meV_per_atom": 0, "magnetic_order": "antiferromagnetic"}, "notes_on_the_results": {"notes": ["The remaining notes are on the crystal's structure and ground state.", "The crystal's relaxation began in space group C2/m with 10 atoms in the primitive cell, and ended within 0.03 Å of the higher symmetry of space group I4/m.", "Against the structure on which the magnetic orders were first compared, the lowest one's relaxation strains the crystal by up to 1.8% and shifts atoms by up to 0.21 Å.", "The electrons with a U may settle in several states, and this is the lowest that a search found in this cell."]}, "run_times": {"this_property": ["Our DFT code, r²SCAN+U single point with density of states, 2 runs (20 atoms, 144 k-points, 700-point k-mesh for the density of states, spin-polarised): 3.1 to 4.9 min each on 16 vCPUs.", "Of these, the runs added for the analysis of the shells (methods run: r²SCAN+U) used 50 vCPU-minutes.", "Of these, the runs added for the analysis of the band edges (methods run: r²SCAN+U) used 78 vCPU-minutes.", "A calculation may also rest on runs that weren't added for it."]}}